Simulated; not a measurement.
{"formula": "Zr2AuP", "space_group": "R-3m", "property": "relaxed structure and formation energy", "method": {"name": "r²SCAN", "program": "our DFT code", "known_error": "On compounds other than oxides and halides in our tests, it missed measured formation enthalpies by 0.06 eV per atom and volumes by 1.6% on average. Its competing phases and elements may have used any of our builds. Put on one zero, their energies agreed within 0.13 meV per atom in nine of ten, but about one magnetic run in fifty ended in another state."}, "notes": ["A learned potential took the relaxation's first steps, and DFT finished it. No distortion of lower symmetry was looked for, except any that an order of spins or orbitals brings, so the crystal may be unstable against one.", "The values with spin–orbit coupling rest on a further run, with no atom moved. All the others leave it out. In our tests on six compounds, our DFT code and VASP differed by 0.01 eV per atom on average in the coupling's effect on the formation energy.", "The hull is built from a list of measured and predicted phases of these elements, in the same method. Most of those were relaxed by a learned potential and then loosely by DFT, which in a few left the potential's cell as it was.", "In our tests the cohesive energies of 22 transition metals missed by 0.4 eV per atom on average, and a compound carries its elements' errors in proportion.", "The states at the Fermi level are averaged over about 0.1 eV.", "The formation energy is relative to ω-Zr (lower in r²SCAN than its usual form), fcc Au and black P (measured enthalpies usually start from red P or else from white P, which lies higher).", "Our list of phases has no other structure of this formula, so none was compared."], "structure": {"cell": {"a": 3.653, "c": 20.812}, "sites": [["Zr", "6c", 0, 0, 0.2379], ["Au", "3a", 0, 0, 0], ["P", "3b", 0, 0, 0.5]], "relaxed_in": "r²SCAN", "before_relaxation": {"source": "a calculated one from the Alexandria database", "space_group": "R-3m", "cell": {"a": 3.656, "c": 21.042}, "sites": [["Zr", "6c", 0, 0, 0.2369], ["Au", "3a", 0, 0, 0], ["P", "3b", 0, 0, 0.5]]}}, "values": {"formation_energy_eV_per_atom": -1.026, "energy_above_hull_meV_per_atom": 83, "cohesive_energy_eV_per_atom": 5.57, "band_gap_eV": 0.0, "states_at_fermi_level_per_eV_per_atom": 0.4, "unenhanced_sommerfeld_coefficient_mJ_per_K2_per_mol_of_atoms": 0.93, "density_g_per_cm3": 8.5, "volume_Å3_per_atom": 20.04, "magnetic_order": "none", "formation_energy_with_spin_orbit_eV_per_atom": -1.038, "band_gap_with_spin_orbit_eV": 0.0, "states_at_fermi_level_with_spin_orbit_per_eV_per_atom": 0.4, "dimensions_of_bonding": 3, "is_polar": false, "nearest_neighbours_Å": {"Zr–P": 2.58, "Zr–Au": 2.9}, "neighbours": {"Zr": "3 P at 2.58 Å, 3 Au at 2.90 Å and 9 Zr (3 at 3.64 and 6 at 3.65 Å)", "Au": "6 Zr at 2.90 Å [octahedron, angles 78 to 102°]", "P": "6 Zr at 2.58 Å [PZr₆ octahedron]"}, "shortest_distances_of_other_pairs_Å": {"Au–Au": 3.65}, "lowest_mixture_of_other_formulas": [{"formula": "Zr7Au10", "space_group": "Cmce", "share_of_atoms": 0.425, "formation_energy_eV_per_atom": -0.652, "structure_is_by_analogy": true}, {"formula": "Zr3P2", "space_group": "Pnma", "share_of_atoms": 0.375, "formation_energy_eV_per_atom": -1.387, "structure_is_by_analogy": true}, {"formula": "ZrP", "space_group": "P6_3/mmc", "share_of_atoms": 0.2, "formation_energy_eV_per_atom": -1.557, "structure_is_from": "the Materials Project"}], "energy_above_that_mixture_meV_per_atom": 83}, "notes_on_the_results": {"notes": ["Through its 3 P, Zr shares edges with 3 Zr, and corners with 9 Zr (Zr–P–Zr 90 to 180°). That count leaves out Au.", "No lower state came from starting with parallel spins."]}, "run_times": {"relaxation_and_ground_state": ["The learned potential PET-MAD, first guess at the structure, which DFT may not use (4 atoms): 13 s on 4 vCPUs (AMD EPYC).", "Our DFT code, r²SCAN single point, 4 runs (4 atoms): from 5 s (400 k-points, light settings) to 7 s (400 k-points, spin-polarised, light settings) on 4 vCPUs (Intel Xeon), summing to 26 s.", "Our DFT code, r²SCAN relaxation (4 atoms, 500 k-points, 5 steps): 13 s on 4 vCPUs (Intel Xeon).", "Our DFT code, r²SCAN relaxation (4 atoms, 2,916 k-points, 4 steps): 18 s on 16 vCPUs (Intel Xeon).", "Our DFT code, r²SCAN single point with band energies (4 atoms, 578 k-points, bands at 300 k-points): 17 s on 4 vCPUs (Intel Xeon).", "Our DFT code, r²SCAN single point with density of states (4 atoms, 2,048 k-points): 16 s on 4 vCPUs (Intel Xeon).", "Our DFT code, r²SCAN+SOC single point with density of states (4 atoms, 2,048 k-points): 20 s on 16 vCPUs (Intel Xeon).", "Together these used 16 vCPU-minutes."]}}